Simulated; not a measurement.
{"formula": "K2SnAs2Se6", "space_group": "P-3", "property": "relaxed structure and formation energy", "method": {"name": "r²SCAN+rVV10", "program": "dft"}, "notes": ["A learned potential took the relaxation's first steps, and DFT finished it. No distortion of lower symmetry was looked for, except any that an order of spins or orbitals brings, so the crystal may be unstable against one.", "The values with spin–orbit coupling rest on a further run, with no atom moved. All the others leave it out.", "The hull is built from a list of measured and predicted phases of these elements, in the same method. Most of those were relaxed by a learned potential and then loosely by DFT, which in a few left the potential's cell as it was.", "Our list of phases has no other structure of this formula, so none was compared."], "caution": "Some of these results are doubtful; see the notes after them.", "values": {"formation_energy_eV_per_atom": -0.662, "energy_above_hull_meV_per_atom": 0, "cohesive_energy_eV_per_atom": 3.18, "band_gap_eV": 0.96, "gap_is_direct": false, "least_direct_gap_eV": 1.26, "density_g_per_cm3": 4.32, "volume_Å3_per_atom": 28.69, "magnetic_order": "none", "formation_energy_with_spin_orbit_eV_per_atom": -0.66, "band_gap_with_spin_orbit_eV": 0.96, "least_direct_gap_with_spin_orbit_eV": 1.25, "dimensions_of_bonding": 3, "is_polar": false, "nearest_neighbours_Å": {"As–Se": 2.4, "Sn–Se": 2.71, "K–Se": 3.3}, "neighbours": {"K": "6 Se (3 at 3.30 and 3 at 3.42 Å) and 1 As at 3.40 Å [1 more As at 3.94 Å]", "Sn": "6 Se at 2.71 Å [SnSe₆ octahedron, angles 84 to 96°]", "As": "3 Se at 2.40 Å and 1 K at 3.40 Å", "Se": "1 As at 2.40 Å, 1 Sn at 2.71 Å (As–Se–Sn 107°) and 2 K at 3.30 and 3.42 Å"}, "lowest_mixture_of_other_formulas": [{"formula": "K2Sn2Se5", "space_group": "C2/c", "share_of_atoms": 0.409, "formation_energy_eV_per_atom": -0.865, "structure_is_from": "the Materials Project"}, {"formula": "KAsSe2", "space_group": "Cc", "share_of_atoms": 0.364, "formation_energy_eV_per_atom": -0.713, "structure_is_from": "the Materials Project"}, {"formula": "As2Se3", "space_group": "P2_1/c", "share_of_atoms": 0.227, "formation_energy_eV_per_atom": -0.137, "structure_is_from": "the Materials Project"}], "energy_above_that_mixture_meV_per_atom": -18}, "structure": {"cell": {"a": 7.045, "c": 7.342}, "sites": [["K", "2d", "1/3", "2/3", 0.3955], ["Sn", "1a", 0, 0, 0], ["As", "2d", "1/3", "2/3", 0.9325], ["Se", "6g", 0.1051, 0.3355, 0.7667]], "relaxed_in": "r²SCAN+rVV10", "before_relaxation": {"source": "a calculated one, made by putting other elements into a structure from the Materials Project or the Crystallography Open Database and relaxing it with the learned potential PET-OMat", "space_group": "P-3", "cell": {"a": 7.137, "c": 7.67}, "sites": [["K", "2d", "1/3", "2/3", 0.4026], ["Sn", "1a", 0, 0, 0], ["As", "2d", "1/3", "2/3", 0.9392], ["Se", "6g", 0.0975, 0.3385, 0.7763]]}}, "notes_on_the_results": {"notes": ["Through its 6 Se, Sn shares corners with 6 As. Through its 3 Se, As shares corners with 3 Sn. That count leaves out K.", "The formation energy is relative to bcc K, grey Sn, grey As and trigonal Se.", "The relaxed crystal is itself among the listed phases, one from OQMD.", "No moments survive from a start with parallel spins.", "The band gap is indirect, from a point near k = (0.26, −0.05, 0.47) to Γ. The least direct gap lies at a point near k = (0.07, 0, 0.02). Here k is in the reciprocal axes of the conventional cell.", "At its size, the gap in r²SCAN+rVV10 is typically 20 to 40% too narrow, by our tests, and can be under half the real one."], "on_the_method": {"known_error": "On compounds with a large volume per atom in our tests, it missed measured formation enthalpies by 0.06 eV per atom and volumes by 1.7% on average. Its competing phases and elements may have used any of our builds. Put on one zero, their energies agreed within 0.13 meV per atom in nine of ten, but about one magnetic run in fifty ended in another state."}}, "run_times": {"relaxation_and_ground_state": ["The learned potential PET-MAD, first guess at the structure, which DFT may not use (11 atoms): 8 s on 4 vCPUs (AMD EPYC).", "r²SCAN+rVV10 single point, 3 runs (11 atoms): from 16 s (4×4×4 k-mesh) to 22 s (135 k-points) on 4 vCPUs (Intel Xeon), summing to 59 s.", "r²SCAN+rVV10 relaxation (11 atoms, 36 k-points, 8 steps): 5 s on 16 vCPUs (AMD EPYC).", "r²SCAN+rVV10 single point with band energies, 3 runs (11 atoms, 81 k-points): from 4 s (bands at 48 k-points) to 24 s (bands at 105 k-points) on 16 vCPUs, summing to 39 s.", "r²SCAN+rVV10 single point with band energies (11 atoms, 81 k-points, bands at 15 k-points): 16 s on 4 vCPUs (Intel Xeon).", "r²SCAN+rVV10+SOC single point with band energies (11 atoms, 4×4×4 k-mesh, bands at 11 k-points): 22 s on 16 vCPUs (Intel Xeon).", "Together these used 23 vCPU-minutes."]}}